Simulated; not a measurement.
{"material": "amorphous SiO₂/largely crystalline HfO₂ with an oxide layer of 50% P and 50% Zr", "family": "dipole layers between amorphous silica and largely crystalline hafnia", "design": {"dopant": "Zr", "codopant": "P", "share": 50}, "added_cations_1e14_per_cm2": {"P": 3.63, "Zr": 3.63}, "method": "Learned potentials made this structure. NEP89 quenched the two films, and PET-MAD relaxed them, and then, with every mass set to 25 u, melted the middle of the stack at 5000 K, held it at 3200 K for 4.5 ps, cooled it to 1400 K in 9 ps and then to 100 K, and relaxed it. r²SCAN at 500 eV (PAW, Γ point, dipole correction) then relaxed it for up to 12 steps, towards 0.12 eV/Å. Atoms tagged 0 stayed where the potentials put them, and those tagged 2 moved as one body. The undoped stacks' and crystalline oxides' values were calculated beforehand in the DFT code, with the same PAW files. A threshold shift is the vacuum step of a blank, which is the same stack with a layer of HfO₂, less this stack's. In trials with P alone, no chain of bonds joined the silica to the hafnia in 3 of 16 cells. The shift of such a cell is that of two separate faces with the oxide between them, and not of a bonded gate stack.", "check_against_measurements": "This method missed its check: for six elements, differences between mean shifts were 0.32 V off, where 0.25 was allowed and predicting no change gives 0.44. That supports a large change's direction, and not its size. The other quantities are unchecked. No measured shift was compared for P. No measured shift was compared for Zr.", "limits": "There is no silicon channel, gate metal or fixed charge, and the layer was put at the interface by hand. The potentials have no explicit long-range electrostatics. PET-MAD's energies favour large dipoles more than r²SCAN's do, so it probably exaggerates differences between layers. The slab's free faces can set its gap. The melt's height is fixed by an assumed volume for each oxide, which the added thickness mostly repeats.", "note": "This is one small glass. Its step scatters from glass to glass by 0.6 to 1.2 V, depending on the layer, so only the mean of many is a prediction. A state's shares are as the DFT code divides it among the atoms, and another division would give other shares.", "zero_of_the_shifts": "The blank only adds HfO₂ to HfO₂, which should shift nothing, yet its vacuum step lies 0.26 ± 0.05 V from that of the stack with no layer, for an unknown cause. So the zero of these shifts is unsure by about that much, and those from the blank were mostly more negative than the measured ones.", "threshold_shift_of_all_cells_V": {"mean": -0.347, "standard_error": 0.082, "cells": 127, "mean_from_the_stack_with_no_layer": -0.082}, "r2SCAN": {"vacuum_step_hafnia_less_silica_eV": -1.397, "slab_gap_eV": 4.259, "highest_filled_state_shares": {"Si": 0.0, "O": 0.95, "Hf": 0.05, "P": 0.0, "Zr": 0.0}, "lowest_empty_state_shares": {"Si": 0.0, "O": 0.42, "Hf": 0.58, "P": 0.0, "Zr": 0.0}, "threshold_shift_V": -0.695, "largest_force_left_eV_per_angstrom": 0.11, "dopants": {"P": {"effective_coordination_number": 3.94, "oxygen_bond_angstrom": 1.537, "share_of_its_oxygens_on_Si": 0.12, "share_of_its_oxygens_on_Hf": 0.62}, "Zr": {"effective_coordination_number": 4.9, "oxygen_bond_angstrom": 2.044, "share_of_its_oxygens_on_Si": 0.43, "share_of_its_oxygens_on_Hf": 0.48}}, "Si_O_Si_bridges": 42, "oxygens_on_one_Si": 13, "O_O_bonds": 0}, "structure_from_the_learned_potentials": {"cell_angstrom": [10.5, 10.5, 30.0], "elements": "Si O Si Si Si O O O O Si O O Si O O O O O Si O O Si O O Si Si O Si O Si O O O O Si O O Si O Si O O O Si Si O Si Si Si O Si O O O Si O O O O O O O O Si O O O O O Si O O O Hf Hf Hf Hf Hf Hf O Hf O Hf O O O O O Hf Hf O O O O Hf O O O Hf O O O O O Hf O O O O Hf Hf Hf Hf O O O O O O O O Hf O Hf O O O Hf O O O O Hf O O O O Hf O Hf O O Hf O O O O P O O O O O O O O O P P O Zr Zr O O Zr Zr O O O P", "tags": "11110110001110111110001100100110001001000111100100111100011001000011011112122121111121212221122221111212121121221211221111211221112211222222122211111111111111111111111111", "positions_angstrom": [[9.015, 8.994, 11.994], [6.719, 0.534, 10.045], [6.565, 8.335, 17.142], [2.279, 7.236, 9.637], [8.864, 7.868, 6.536], [10.455, 2.23, 12.469], [1.549, 5.932, 10.295], [5.533, 2.681, 6.873], [7.373, 4.471, 6.233], [2.384, 2.802, 9.088], [2.228, 8.888, 13.462], [9.289, 4.075, 10.532], [3.85, 0.956, 11.22], [10.433, 10.126, 8.764], [2.756, 0.647, 12.372], [9.066, 1.348, 9.998], [6.168, 8.546, 9.357], [3.275, 1.83, 10.01], [7.564, 7.639, 9.475], [9.747, 3.645, 5.584], [7.304, 3.575, 8.677], [9.928, 2.061, 5.964], [8.228, 8.067, 17.4], [0.098, 9.339, 11.805], [4.35, 5.27, 8.993], [6.373, 3.944, 7.383], [2.35, 8.293, 10.875], [0.784, 9.171, 7.752], [3.167, 4.187, 8.874], [1.587, 5.724, 11.911], [0.791, 4.382, 12.291], [6.188, 0.344, 5.854], [8.029, 0.079, 7.7], [1.421, 7.861, 8.437], [0.051, 3.279, 11.24], [2.064, 2.247, 7.625], [4.922, 0.519, 8.207], [6.216, 2.386, 12.831], [10.311, 8.581, 6.615], [8.949, 4.845, 6.366], [3.718, 6.763, 9.072], [0.826, 6.964, 12.58], [8.788, 8.185, 13.337], [8.46, 4.63, 9.252], [5.572, 10.092, 9.442], [1.906, 10.106, 7.068], [2.13, 1.106, 6.492], [7.875, 1.026, 11.039], [5.07, 1.144, 6.707], [5.334, 5.141, 7.724], [2.851, 10.332, 13.778], [8.47, 8.259, 10.649], [4.395, 10.077, 10.557], [7.649, 6.006, 9.696], [7.746, 10.481, 6.094], [3.649, 1.097, 5.908], [9.071, 6.394, 5.86], [5.091, 5.152, 10.441], [5.878, 3.927, 13.048], [9.815, 1.931, 7.593], [0.899, 1.515, 5.493], [6.447, 1.619, 14.212], [9.45, 4.824, 7.923], [9.256, 0.728, 8.532], [8.181, 7.773, 8.02], [7.981, 8.925, 5.654], [5.002, 1.751, 11.982], [7.504, 2.345, 11.853], [8.751, 1.072, 5.377], [1.371, 8.436, 12.178], [6.363, 7.196, 18.435], [1.038, 2.987, 9.985], [1.527, 6.989, 21.018], [6.895, 9.148, 24.194], [5.073, 5.832, 19.194], [8.645, 6.564, 23.095], [5.142, 1.312, 23.093], [3.412, 2.814, 20.618], [5.143, 6.561, 23.096], [7.112, 5.075, 19.65], [6.679, 3.45, 20.756], [7.131, 9.254, 15.645], [8.846, 8.152, 15.297], [1.626, 1.758, 21.055], [1.642, 10.443, 24.564], [8.613, 2.384, 20.79], [10.398, 5.155, 22.616], [1.95, 4.189, 20.153], [10.394, 9.15, 24.195], [1.643, 6.562, 23.1], [10.39, 10.404, 22.611], [3.362, 1.51, 19.108], [0.156, 2.121, 19.061], [3.392, 10.4, 22.609], [10.394, 3.898, 24.197], [6.895, 2.425, 22.805], [1.641, 2.749, 24.62], [4.158, 4.6, 17.831], [8.476, 6.488, 18.911], [1.801, 9.423, 20.272], [8.763, 7.275, 20.823], [8.645, 7.999, 24.622], [4.716, 1.73, 16.64], [5.143, 10.44, 24.566], [8.719, 1.143, 19.04], [10.395, 7.681, 22.805], [2.685, 3.36, 14.967], [6.292, 2.614, 18.839], [8.642, 10.441, 24.57], [3.435, 8.151, 20.656], [8.645, 1.313, 23.094], [3.394, 9.148, 24.193], [10.428, 8.43, 20.605], [1.643, 8.002, 24.623], [4.97, 6.839, 20.996], [3.244, 6.899, 19.047], [6.896, 10.398, 22.609], [3.393, 7.674, 22.808], [4.838, 4.248, 20.535], [9.979, 10.161, 19.547], [5.675, 7.089, 13.504], [5.367, 0.505, 19.064], [10.393, 2.432, 22.802], [4.381, 3.664, 16.157], [10.03, 5.008, 19.74], [6.894, 7.675, 22.806], [8.64, 5.19, 24.566], [1.39, 5.907, 19.138], [7.364, 1.273, 17.099], [0.007, 7.41, 18.896], [5.144, 2.748, 24.619], [3.39, 5.148, 22.613], [0.063, 3.358, 20.627], [7.194, 0.192, 19.708], [6.891, 5.149, 22.611], [3.393, 2.425, 22.806], [5.142, 5.19, 24.569], [3.392, 3.897, 24.196], [8.645, 2.749, 24.622], [1.641, 1.314, 23.091], [4.552, 9.592, 20.073], [5.144, 8.0, 24.62], [6.894, 3.896, 24.194], [1.643, 5.192, 24.576], [3.068, 5.558, 12.495], [1.709, 0.636, 14.689], [8.223, 10.392, 12.112], [7.186, 2.778, 17.511], [5.457, 7.498, 16.112], [1.319, 0.179, 17.158], [9.141, 5.473, 17.226], [10.409, 6.894, 15.644], [8.56, 3.075, 18.067], [5.078, 5.321, 15.031], [6.546, 3.706, 16.528], [1.147, 5.344, 17.201], [4.248, 10.255, 14.505], [5.962, 6.59, 14.958], [0.608, 0.41, 15.825], [5.234, 1.795, 21.0], [5.812, 0.371, 15.612], [0.883, 2.989, 14.273], [10.182, 9.768, 15.485], [10.443, 1.783, 15.732], [4.997, 5.494, 12.388], [1.49, 0.581, 19.196], [10.387, 4.448, 15.224], [7.472, 6.486, 15.127], [5.65, 9.664, 17.541], [10.376, 5.528, 16.336]]}, "structure_after_r2SCAN": {"cell_angstrom": [10.5, 10.5, 30.0], "elements": "Si O Si Si Si O O O O Si O O Si O O O O O Si O O Si O O Si Si O Si O Si O O O O Si O O Si O Si O O O Si Si O Si Si Si O Si O O O Si O O O O O O O O Si O O O O O Si O O O Hf Hf Hf Hf Hf Hf O Hf O Hf O O O O O Hf Hf O O O O Hf O O O Hf O O O O O Hf O O O O Hf Hf Hf Hf O O O O O O O O Hf O Hf O O O Hf O O O O Hf O O O O Hf O Hf O O Hf O O O O P O O O O O O O O O P P O Zr Zr O O Zr Zr O O O P", "tags": "11110110001110111110001100100110001001000111100100111100011001000011011112122121111121212221122221111212121121221211221111211221112211222222122211111111111111111111111111", "positions_angstrom": [[8.872, 9.003, 11.956], [6.662, 0.434, 10.085], [6.077, 8.482, 16.962], [2.255, 7.203, 9.631], [8.864, 7.868, 6.536], [10.24, 2.198, 12.383], [1.457, 5.902, 10.222], [5.533, 2.681, 6.873], [7.373, 4.471, 6.233], [2.384, 2.802, 9.088], [2.011, 8.889, 13.477], [9.234, 4.078, 10.494], [3.727, 0.893, 11.191], [10.433, 10.126, 8.764], [2.5, 0.606, 12.213], [8.991, 1.36, 9.981], [6.066, 8.507, 9.264], [3.288, 1.831, 9.977], [7.477, 7.643, 9.427], [9.747, 3.645, 5.584], [7.304, 3.575, 8.677], [9.928, 2.061, 5.964], [7.728, 8.208, 17.252], [-0.029, 9.235, 11.784], [4.35, 5.27, 8.993], [6.373, 3.944, 7.383], [2.285, 8.215, 10.912], [0.784, 9.171, 7.752], [3.167, 4.187, 8.874], [1.482, 5.648, 11.831], [0.668, 4.323, 12.223], [6.188, 0.344, 5.854], [8.029, 0.079, 7.7], [1.421, 7.861, 8.437], [-0.042, 3.227, 11.158], [2.064, 2.247, 7.625], [4.922, 0.519, 8.207], [6.072, 2.374, 12.786], [10.311, 8.581, 6.615], [8.949, 4.845, 6.366], [3.718, 6.763, 9.072], [0.742, 6.865, 12.561], [8.491, 8.127, 13.22], [8.43, 4.653, 9.224], [5.502, 10.054, 9.43], [1.906, 10.106, 7.068], [2.13, 1.106, 6.492], [7.8, 1.037, 11.028], [5.07, 1.144, 6.707], [5.334, 5.141, 7.724], [2.499, 10.402, 13.677], [8.323, 8.345, 10.587], [4.298, 10.027, 10.521], [7.614, 6.019, 9.673], [7.746, 10.481, 6.094], [3.649, 1.097, 5.908], [9.071, 6.394, 5.86], [5.113, 5.121, 10.415], [5.686, 3.894, 13.069], [9.815, 1.931, 7.593], [0.899, 1.515, 5.493], [6.382, 1.628, 14.159], [9.45, 4.824, 7.923], [9.256, 0.728, 8.532], [8.181, 7.773, 8.02], [7.981, 8.925, 5.654], [4.838, 1.647, 12.049], [7.322, 2.373, 11.761], [8.751, 1.072, 5.377], [1.246, 8.349, 12.17], [5.82, 7.369, 18.24], [1.014, 2.949, 9.964], [0.912, 7.206, 20.798], [6.248, 9.414, 23.97], [4.49, 6.075, 19.018], [7.998, 6.83, 22.871], [4.495, 1.578, 22.868], [2.786, 3.07, 20.409], [4.495, 6.828, 22.872], [6.507, 5.257, 19.454], [6.052, 3.642, 20.537], [6.682, 9.338, 15.446], [8.415, 8.22, 15.171], [1.017, 1.976, 20.842], [0.994, 10.709, 24.339], [7.987, 2.543, 20.618], [9.75, 5.422, 22.392], [1.306, 4.404, 19.974], [9.747, 9.417, 23.97], [0.995, 6.828, 22.875], [9.743, 10.671, 22.386], [2.698, 1.86, 18.847], [-0.435, 2.239, 18.864], [2.744, 10.666, 22.384], [9.747, 4.165, 23.972], [6.247, 2.691, 22.58], [0.994, 3.015, 24.396], [3.677, 4.795, 17.619], [7.917, 6.608, 18.716], [1.1, 9.662, 20.233], [8.128, 7.444, 20.61], [7.998, 8.266, 24.398], [4.312, 1.828, 16.609], [4.495, 10.707, 24.341], [8.073, 1.261, 18.89], [9.747, 7.947, 22.58], [2.289, 3.413, 14.862], [5.738, 2.836, 18.607], [7.994, 10.708, 24.345], [2.775, 8.395, 20.403], [7.997, 1.579, 22.87], [2.747, 9.414, 23.969], [9.782, 8.618, 20.393], [0.996, 8.268, 24.399], [4.358, 7.16, 20.769], [2.631, 7.085, 18.839], [6.248, 10.664, 22.385], [2.745, 7.941, 22.583], [4.231, 4.491, 20.336], [9.345, 10.302, 19.299], [5.282, 7.228, 13.353], [4.687, 0.799, 18.703], [9.746, 2.699, 22.578], [3.951, 3.786, 16.027], [9.417, 5.192, 19.533], [6.247, 7.941, 22.581], [7.993, 5.457, 24.342], [0.79, 6.1, 18.952], [6.946, 1.45, 16.959], [-0.581, 7.589, 18.695], [4.496, 3.015, 24.395], [2.742, 5.414, 22.389], [-0.569, 3.515, 20.38], [6.473, 0.405, 19.489], [6.244, 5.415, 22.387], [2.745, 2.692, 22.581], [4.494, 5.456, 24.344], [2.745, 4.163, 23.972], [7.998, 3.016, 24.398], [0.993, 1.58, 22.867], [3.633, 9.888, 19.533], [4.496, 8.266, 24.395], [6.246, 4.163, 23.97], [0.996, 5.458, 24.351], [2.968, 5.423, 12.358], [1.288, 0.675, 14.525], [8.211, 10.461, 12.137], [6.712, 2.968, 17.335], [4.94, 7.656, 15.931], [0.884, 0.203, 17.002], [8.633, 5.611, 17.002], [9.977, 6.963, 15.45], [8.034, 3.292, 17.962], [4.625, 5.453, 14.841], [6.097, 3.825, 16.276], [0.636, 5.424, 17.051], [3.883, 10.482, 14.421], [5.489, 6.739, 14.82], [0.186, 0.446, 15.669], [4.582, 2.015, 20.75], [5.472, 0.5, 15.486], [0.491, 3.04, 14.182], [9.753, 9.819, 15.309], [10.027, 1.82, 15.602], [4.882, 5.479, 12.338], [0.932, 0.752, 19.029], [9.924, 4.508, 15.057], [6.986, 6.599, 15.044], [5.209, 9.837, 17.332], [9.894, 5.604, 16.15]]}, "run_times": ["melt and quench of 2 cells with the learned potential PET-MAD, 64 runs (170 atoms): 2,089 to 5,265 s each on 4 vCPUs (AMD EPYC, Intel Xeon).", "r²SCAN relaxation, 128 runs (170 atoms): 126 to 1,198 s each on 16 vCPUs (AMD EPYC, Intel Xeon).", "HSE06 single point, 4 runs (170 atoms): 763 to 935 s each on 16 vCPUs (Intel Xeon)."]}